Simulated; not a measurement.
{"material": "amorphous Ta₈₀Ti₁₃Si₇ oxide", "nominal_atomic_percent": {"O": 70.59, "Si": 2.06, "Ta": 23.53, "Ti": 3.82}, "how_its_cells_were_made": "The learned potential PET-MAD-S 1.6 cooled 6 melts of about 102 atoms (starting temperature 4000 to 4500 K) at 87 to 99 K/ps, with its pressure corrected to DFT's, to 45% of their starting temperature, and then to 300 K in a few ps. VASP, in r²SCAN+rVV10 without spin, then relaxed each glass's atoms and volume at 0 K. Springs kept the hot anions from pairing. So fast a quench leaves more disorder than a real glass has, and the composition may really crystallise or unmix.", "cell": "Number 1 of 6. One cell's values scatter about the glass's.", "atoms_in_the_cell": {"O": 72, "Si": 2, "Ta": 24, "Ti": 4}, "structure": {"method": "A learned potential's quench, last relaxed in r²SCAN+rVV10 by our DFT code.", "cubic_cell_side_angstrom": 11.096, "positions_angstrom": {"O": [[7.73, 5.64, 2.09], [3.05, 7.01, 11.04], [3.43, 3.43, 0.72], [0.67, 4.35, 0.63], [9.35, 9.87, 7.93], [10.92, 2.82, 5.66], [0.69, 10.29, 5.99], [6.44, 0.99, 0.19], [7.03, 1.38, 5.03], [8.92, 4.97, 8.61], [9.49, 7.12, 3.28], [9.34, 7.49, 8.7], [1.27, 0.43, 8.21], [6.8, 7.1, 9.36], [6.9, 1.06, 7.72], [7.2, 4.9, 10.52], [9.06, 0.28, 0.9], [4.9, 2.59, 4.96], [6.75, 0.02, 2.56], [3.63, 8.4, 2.73], [6.8, 3.34, 8.36], [7.95, 9.35, 5.62], [8.25, 3.08, 6.34], [6.8, 4.49, 4.82], [5.67, 4.86, 6.94], [0.25, 5.31, 7.23], [4.89, 5.25, 9.41], [0.57, 0.78, 10.91], [8.73, 2.5, 9.93], [1.17, 2.03, 1.96], [8.79, 3.43, 3.67], [0.19, 3.82, 9.31], [5.53, 2.42, 2.2], [7.35, 6.81, 4.54], [4.57, 2.56, 7.37], [10.0, 1.16, 3.46], [4.45, 6.21, 4.41], [7.66, 6.31, 6.95], [5.37, 2.65, 10.08], [10.2, 7.85, 6.31], [1.79, 9.43, 10.12], [0.89, 6.48, 9.4], [9.52, 5.72, 0.12], [0.61, 4.31, 3.46], [6.19, 8.8, 3.66], [8.09, 8.5, 10.94], [9.88, 9.46, 4.16], [0.16, 10.28, 2.0], [3.08, 9.24, 6.26], [7.73, 10.72, 9.85], [5.21, 7.56, 6.56], [1.7, 6.23, 5.08], [3.69, 10.76, 8.16], [2.56, 5.68, 2.36], [9.76, 5.37, 5.31], [2.75, 1.2, 5.51], [8.35, 9.11, 2.12], [3.01, 2.98, 3.37], [3.5, 0.47, 0.31], [0.23, 7.74, 0.89], [6.66, 9.45, 7.85], [9.86, 2.75, 1.08], [2.84, 2.12, 9.5], [4.32, 0.17, 3.32], [1.23, 8.12, 3.5], [4.45, 8.36, 9.07], [9.16, 0.45, 6.0], [2.54, 4.66, 8.39], [2.37, 3.74, 5.73], [5.64, 9.56, 0.81], [5.82, 6.91, 0.69], [5.43, 10.52, 5.96]], "Si": [[1.02, 5.05, 8.66], [3.25, 2.65, 4.91]], "Ta": [[10.85, 8.54, 2.57], [2.02, 0.27, 9.98], [8.07, 8.9, 9.01], [7.17, 1.68, 9.56], [6.37, 3.03, 6.31], [10.03, 9.74, 6.13], [10.68, 1.03, 1.71], [4.7, 9.22, 7.33], [4.75, 6.94, 10.26], [7.53, 10.38, 0.77], [7.72, 6.41, 0.37], [8.11, 8.49, 3.89], [4.99, 9.65, 2.55], [2.83, 6.88, 3.67], [0.71, 4.6, 5.26], [2.33, 10.96, 6.74], [8.38, 5.22, 3.86], [7.02, 5.26, 8.54], [1.91, 3.78, 1.95], [4.61, 1.95, 0.61], [9.56, 6.29, 7.22], [9.36, 2.1, 5.03], [3.94, 3.42, 8.83], [10.08, 3.96, 10.79]], "Ti": [[5.85, 6.18, 5.56], [1.41, 7.73, 10.63], [7.11, 10.91, 6.37], [5.79, 1.26, 3.54]]}}, "density": {"method": "The volume that VASP's r²SCAN+rVV10 gave after the learned potential's quench.", "known_error": "It was 4% from the measured density (root mean square) in 45 oxide glasses and dense films.", "g_per_cm3": 6.98}, "thermal_conductivity": {"method": "Calculated by the harmonic theory of Allen and Feldman, in r²SCAN+rVV10 without spin, by our plane-wave PAW DFT code. That relaxed the cell's atoms again at its volume, to 0.003 eV/Å, and found its force constants by perturbation theory, at 500 eV and Γ. They were interpolated to 4×4×4 wavevectors, with the long-ranged forces of the Born charges. A mode's diffusivity sums its couplings to the others by the heat flux, and we gave that sum's delta function a Gaussian's standard deviation of 1.1 meV, which is four spacings of the lower half of the modes. The modes have Bose–Einstein statistics, and the structure is frozen at every temperature. Anharmonicity, the long free paths of sound waves, any electrons' heat and a film's interfaces are left out.", "known_error": "It usually reads low, and it failed its check on films. For about 55 bulk oxide glasses at room temperature, it gave a median 0.8 of the measured value, and 0.65 to 1.1 for eight in ten. About a quarter of those were measured as diffusivities, which we multiplied by our own heat capacities. For 19 oxide and nitride films the median was 0.8 too, but that range was 0.5 to 1.6, and it predicted the changes between one laboratory's films no better than assuming none. In–Zn and In–Ga–Zn oxides read 0.45 to 0.75, and no oxide of Hf or Zr could be checked. Other temperatures are nearly unchecked, and the cold values can be much lower still, as Si₃N₄'s was at 100 K.", "at_300_k_w_per_m_k": 0.71, "along_x_y_and_z_at_300_k_w_per_m_k": [0.683, 0.748, 0.698], "by_temperature_w_per_m_k": {"100 K": 0.37, "150 K": 0.497, "200 K": 0.59, "250 K": 0.658, "300 K": 0.71, "400 K": 0.779, "500 K": 0.82, "600 K": 0.846}}, "dielectric_response": {"method": "Perturbation theory in r²SCAN+rVV10 by our DFT code, on a shifted 2×2×2 mesh, with the ions' part from the harmonic modes at Γ. One soft mode can dominate that part in a cell.", "known_error": "These weren't themselves checked against measurements. In 356 oxide cells both constants were a median 2% above those of a method in VASP, whose static constant erred by about 25% against measured oxides. That one was 1.6 to 1.8 times too high for five of nine films with much La or Zr, and only 0.4 to 0.6 of the four highest measured constants, those of Nb₂O₅, SrTa₂O₆, LaLuO₃ and a bismuth borate.", "electronic_dielectric_constant": 4.34, "static_dielectric_constant": 26.5, "mean_born_charges_e": {"O": -2.46, "Si": 4.33, "Ta": 6.2, "Ti": 4.94}}, "run_times": ["r²SCAN+rVV10 relaxation, perturbation theory with a field and Allen–Feldman sums in our DFT code (102 atoms): 573 s on 16 vCPUs (AMD EPYC)."]}